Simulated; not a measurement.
{"formula": "BeSe", "space_group": "P6_3mc", "property": "Seebeck coefficient against doping and temperature", "of": {"carriers": "electrons"}, "method": {"name": "Boltzmann equation at a constant relaxation time, on r²SCAN's bands with spin–orbit coupling", "program": "The DFT code and BoltzTraP2 26.3.1", "known_error": "In our only tests with gaps over 1 eV in r²SCAN, on three oxides and TiCoSb, whose gaps reach 2.2 eV, it fell short of all 14 measured coefficients, typically by a third."}, "notes": ["BoltzTraP2 interpolated the bands from 321 k-points that symmetry leaves distinct, and misses further points near the edges by about 1 meV.", "Each mass is that of one parabolic band with as many electrons and the same conductivity or Seebeck coefficient.", "The values without an axis are for grains of all orientations side by side.", "While one sign of carrier conducts, the coefficient depends on how the relaxation time changes with energy, and not on its length. The second set of values has scattering in proportion to the density of states, which in doped crystals missed measurements by more, nearly always falling short, and sometimes had the wrong sign.", "Doping only moves the Fermi level in the static crystal's bands, which is crude at 10²¹ per cm³. Phonon drag and polarons are left out, and whether the crystal can be so doped or so heated isn't calculated.", "The remaining notes are on the crystal's structure and ground state.", "The gap in r²SCAN is typically 20 to 30% too narrow, by our tests."], "caution": "Some of these results are doubtful; see the notes after them.", "structure": {"cell": {"a": 3.64, "c": 6.004}, "sites": [["Be", "2b", "1/3", "2/3", 0], ["Se", "2b", "1/3", "2/3", 0.3738]], "relaxed_in": "r²SCAN", "starting_structure": "a calculated one from the Alexandria database"}, "values": {"net_doping_per_cm3": [1e+18, 1e+19, 1e+20, 1e+21], "seebeck_coefficient_microvolt_per_K": {"300 K": [-483, -296, -180, -85], "600 K": [-678, -482, -300, -143], "900 K": [-756, -558, -363, -183]}, "seebeck_coefficient_with_scattering_by_density_of_states_microvolt_per_K": {"300 K": [-384, -193, -37, -45], "600 K": [-513, -317, -143, -79], "900 K": [-611, -414, -229, -114]}, "seebeck_coefficient_by_axis_microvolt_per_K": {"a": {"300 K": [-489, -303, -191, -96], "600 K": [-697, -501, -318, -156], "900 K": [-772, -574, -379, -194]}, "c": {"300 K": [-476, -288, -165, -65], "600 K": [-648, -452, -270, -116], "900 K": [-723, -525, -331, -156]}}, "conductivity_over_relaxation_time_1e18_per_ohm_m_s": {"300 K": [0.071, 0.71, 6.9, 65], "600 K": [0.067, 0.67, 6.6, 63], "900 K": [0.063, 0.63, 6.3, 61]}, "conductivity_over_relaxation_time_by_axis_1e18_per_ohm_m_s": {"a": {"300 K": [0.058, 0.58, 5.8, 64], "600 K": [0.061, 0.61, 6.2, 65], "900 K": [0.063, 0.63, 6.3, 65]}, "c": {"300 K": [0.096, 0.96, 9.0, 67], "600 K": [0.078, 0.78, 7.4, 59], "900 K": [0.064, 0.64, 6.2, 53]}}, "fermi_level_above_the_conduction_band_bottom_eV": {"300 K": [-0.07, 0.0, 0.08, 0.21], "600 K": [-0.22, -0.1, 0.02, 0.19], "900 K": [-0.42, -0.24, -0.06, 0.16]}, "conductivity_mass_in_electron_masses": {"300 K": [0.4, 0.4, 0.41, 0.43], "600 K": [0.42, 0.42, 0.43, 0.45], "900 K": [0.44, 0.44, 0.45, 0.46]}, "seebeck_mass_in_electron_masses": {"300 K": [0.92, 0.99, 1.7, 3.0], "600 K": [2.1, 2.1, 2.4, 2.9], "900 K": [2.5, 2.5, 2.6, 2.8]}, "highest_power_factor_over_relaxation_time_1e10_W_per_m_K2_s": {"300 K": 48, "600 K": 130, "900 K": 200}, "doping_at_that_power_factor_per_cm3": {"300 K": 8e+20, "600 K": 1e+21, "900 K": 1e+21}, "seebeck_coefficient_at_that_power_factor_microvolt_per_K": {"300 K": -98, "600 K": -143, "900 K": -183}, "with_a_coefficient_of_at_least_100_microvolt_per_K": {"highest_power_factor_over_relaxation_time_1e10_W_per_m_K2_s": {"300 K": 48}, "doping_at_that_power_factor_per_cm3": {"300 K": 7e+20}, "seebeck_coefficient_at_that_power_factor_microvolt_per_K": {"300 K": -100}}, "gap_of_these_bands_eV": 3.56}, "ground_state": {"method": "r²SCAN", "program": "dft", "energy_above_hull_meV_per_atom": 7, "magnetic_order": "none"}, "notes_on_the_results": {"notes": ["The bands have a gap of 3.56 eV, against a gap of 3.71 eV without spin–orbit coupling.", "Within 0.3 eV of their bottom, the conduction bands have minima at K (2 valleys), at a point near k = (0.5, 0, 0.38) (6 valleys, 0.11 eV higher), at M (3 valleys, 0.15 eV higher) and at L (3 valleys, in one spin–orbit branch, 0.27 eV higher). Here k is in the reciprocal axes of the conventional cell. Valleys with a barrier of under 15 meV between them count as one. Where the coupling parts the spins, a valley that is named for a point may lie beside it.", "The highest power factor is sought among the dopings of 10¹⁷ to 10²¹ per cm³ that give the coefficient the carriers' own sign, and leave the Fermi level within 0.5 eV of the gap. At 600 and 900 K it is still rising at one of those limits. At 300 K its coefficient is under 100 μV/K in size, so the carriers' own conduction of heat would leave a poor thermoelectric.", "The remaining notes are on the crystal's structure and ground state.", "The crystal lies 7 meV per atom above another structure of this formula, one from the Materials Project in space group F-43m."]}, "run_times": {"this_property": ["r²SCAN+SOC single point with band energies (4 atoms, 196 k-points, bands at 56 k-points): 12 s on 4 vCPUs (AMD EPYC).", "r²SCAN+SOC single point with band energies, 2 runs (4 atoms, 196 k-points): 9 s (bands at 147 k-points) and 10 s (bands at 158 k-points) on 16 vCPUs (AMD EPYC).", "BoltzTraP2, band interpolation and Boltzmann transport (4 atoms, 12 bands, 321 irreducible k-points): 12 s on 4 vCPUs (AMD EPYC).", "BoltzTraP2, band interpolation and search for valleys (4 atoms, 12 bands, 321 irreducible k-points): 6 s on 4 vCPUs (AMD EPYC).", "Together these used 7.1 vCPU-minutes."]}}